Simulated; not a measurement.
{"formula": "Ag3AsSe4", "space_group": "Pmn2_1", "property": "electronic permittivity and Born charges", "method": {"name": "HSE06 perturbation theory, with the ions held, on the structure from r²SCAN+rVV10", "program": "dft", "known_error": "In our tests of HSE06 on 19 crystals without moments, the electronic permittivity was typically 2% from the measured one, and at worst 35% too low."}, "notes": ["The structure's stability wasn't tested in HSE06.", "The remaining notes are on the crystal's structure and ground state.", "r²SCAN+rVV10 puts Cu's and Ag's filled d levels too high, so such a compound's gap is typically 0.6 to 1.1 eV too narrow, and can close."], "caution": "Some of these results are doubtful; see the notes after them.", "values": {"electronic_permittivity": null, "refractive_index": null, "principal_refractive_indices": null, "birefringence": null, "reflectance_below_the_gap": null, "electronic_polarisability_Å3_per_formula_unit": null, "electronic_permittivity_tensor": null, "born_charges_e": null}, "structure": {"cell": {"a": 7.97, "b": 7.41, "c": 6.663}, "sites": [["Ag", "2a", 0, 0.1628, 0], ["Ag", "4b", 0.2002, 0.2793, 0.3707], ["As", "2a", 0, 0.7996, 0.3997], ["Se", "2a", 0, 0.0755, 0.576], ["Se", "2a", 0, 0.8135, 0.0469], ["Se", "4b", 0.2354, 0.6293, 0.4984]], "relaxed_in": "r²SCAN+rVV10", "starting_structure": "a calculated one from the Alexandria database"}, "ground_state": {"method": "r²SCAN+rVV10", "program": "dft", "energy_above_hull_meV_per_atom": 39, "magnetic_order": "none"}, "notes_on_the_results": {"notes": ["The numbers that follow are only as calculated, and are too unsure to count as results. The response to a field didn't converge with the k-points of our usual mesh, and no finer one was run.", "Electronic permittivity ε∞, with the ions held: 7.89 along a, 7.82 along b and 8.26 along c, with a mean of 7.99. Well below the gap and above the vibrations, the mean gives a refractive index of 2.827, and the birefringence is 0.078.", "Born charges in e, as means over directions: Ag1 +1.10 (principal values +0.84, +1.11 and +1.35), Ag2 +1.13 (principal values +0.98, +1.12 and +1.29), As +2.20 (principal values +1.83, +2.28 and +2.50), Se1 −1.05 (principal values −1.69, −0.75 and −0.70), Se2 −1.54 (principal values −2.14, −1.37 and −1.13), Se3 −1.49 (principal values −2.20, −1.29 and −0.97).", "Where the gap without exact exchange is narrow or closed, as it is here, HSE06's electronic permittivity can be far off.", "The remaining notes are on the crystal's structure and ground state.", "The crystal's relaxation moved far from the starting structure.", "An estimate puts this formula's other structure higher. It rests on a stored DFT result in the DFT code's r²SCAN, shifted by a fit to the scale of the DFT code's r²SCAN+rVV10. Only the shift depends on a structure that a learned potential relaxed."]}, "run_times": {"this_property": ["HSE06 single point (16 atoms, 24 k-points): 33 s on 16 vCPUs (Intel Xeon).", "HSE06 DFPT permittivity and Born charges with their ground state (16 atoms, 24 k-points): 21 min on 32 vCPUs (Intel Xeon).", "Together these used 11 vCPU-hours."]}}